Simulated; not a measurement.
{"series": "F on the dangling bonds in a stack of Al-doped HfO₂/SiO₂ on Si(001)", "what_changes": "the site", "about": "These values are gathered from the members' own records, and the series may have further members that aren't given here. A pair of members is compared in the methods that have both. The methods disagree on it if two put it in opposite orders, each by more than any stated margin, and it's otherwise too close to tell if one is within that margin. Signs are counted likewise. A percentage is null where the mean size is within the margin. Agreement between methods doesn't show that they're right.", "quantities": [{"quantity": "the binding energy against the free atoms or radicals, in eV, with the Fermi level at mid-gap in Si", "methods_and_checks": ["Plane-wave PAW DFT, with waves that fade out about a cutoff of 510 eV and end at 561, the one k-point (¼, ¼, ¼) and 0.01 eV of Gaussian smearing. The meta-GGA r²SCAN and the screened hybrid HSE06 each relaxed all the atoms, at a fixed lattice. The learned potential PET-MAD proposed the forms. Each defect is in its lowest held charge, and a group such as OH is whole unless a note says otherwise. A layer's band edges are calculated apart, in the same functional on a k-mesh, and lined up by the potential at its inner atoms. They are the bulk material's, and lack a thin layer's confinement, though a monolayer's are those of the lone sheet. A crystal's have r²SCAN's shift from spin–orbit coupling, which nothing else has, and a glass's lie in the tails of its bands. Against 10 measured activation energies of H₂'s reaction with dangling bonds and of the H's loss, with zero-point terms, HSE06 was 0.35 eV off on average (16% of their size). That missed our marks, but beat predicting no change between like cases. The others' mean misses were: HISS 0.36 eV (17%), r²SCAN 0.39 eV (18%). At the Si and Ge of a channel, its barriers counted from H₂ in the gas were on average 0.33 eV too low (21%), and its energies to free an H atom 0.48 eV too high (18%). Some of the measured barriers count from H₂ dissolved in the oxide, which could move that first error by 0.1 eV (6%) either way. Those are all in Si, SiGe, SiC or SiO₂, and no other material's, passivant's or step's energy was checked. r²SCAN's anharmonic X–H stretches were on average 2.6% from 12 measured ones, some of them on free surfaces. That failed our check, as it did no better between like cases than predicting no change. Against 10 measured levels of dangling bonds at Si and SiC under SiO₂, HSE06 was 0.58 eV off on average (28% of the gap). That failed our check, as it did no better between like cases than predicting no change. On Si its +1/0 levels were on average 0.31 eV too low (28%), and its 0/−1 levels 0.13 eV too high (12%). On SiC those of a C adatom over a second-layer C, which may not be the measured centre, were 2.01 eV too high (62%). Against 46 measured levels of main-group defects in bulk crystals, placed in the middle of such stacks' channels, HSE06 gave a value for 43, and was 0.13 eV off on average (7% of the gap). That missed our marks, but beat predicting no change between like cases. Against 24 measured levels of transition metals placed likewise, HSE06 was 0.18 eV off on average (13% of the gap). That passed our check. Against 9 measured levels in insulators, which are less surely assigned, HSE06 gave a value for 7, and was 0.54 eV off on average (8% of the insulator's calculated gap), mostly too low. That missed our marks, but beat predicting no change between like cases. Against 36 measured valence offsets at insulators, HSE06 was 0.73 eV off on average (36% of their size), mostly too low. That missed our marks, but beat predicting no change between like cases. HSE06's isotropic hyperfine couplings were a median of 22% from 9 measured ones. That missed our marks, but beat predicting no change between like cases."], "members": [{"member": "a dangling bond on Si, backed by two Si and one O, at H101, 0.6 Å into the Si from interface 1, the upper (001) face of Si under SiO₂", "note": "The stack was built round an H atom at this site, so a larger passivant may have less room than one that was there as the insulator grew.", "HSE06": 6.15, "HISS": 6.28, "r²SCAN": 6.28}, {"member": "a dangling bond on Si, backed by two Si and one O, at H116, 0.5 Å into the Si from interface 4, the lower (001) face of Si under SiO₂", "note": "The stack was built round an H atom at this site, so a larger passivant may have less room than one that was there as the insulator grew.", "HSE06": 6.23, "HISS": 6.35, "r²SCAN": 6.36}], "agreement": {"margin": 0.05, "all methods": {"on_each_member's_sign": {"agree": 2, "disagree": 0}, "on_each_pair's_order": {"agree": 1, "disagree": 0}}, "HISS against HSE06": {"on_each_member's_sign": {"agree": 2, "disagree": 0}, "on_each_pair's_order": {"agree": 1, "disagree": 0}, "mean_difference": 0.125, "mean_absolute_difference_as_percent_of_the_mean_size": 2.0, "mean_absolute_difference_in_changes_between_members_as_percent_of_their_mean_size": 12.5}, "r²SCAN against HSE06": {"on_each_member's_sign": {"agree": 2, "disagree": 0}, "on_each_pair's_order": {"agree": 1, "disagree": 0}, "mean_difference": 0.13, "mean_absolute_difference_as_percent_of_the_mean_size": 2.1, "mean_absolute_difference_in_changes_between_members_as_percent_of_their_mean_size": 0.0}}}, {"quantity": "the energy that passivation takes up, in eV, with atoms exchanged with their elements and the Fermi level at mid-gap in Si", "methods_and_checks": ["Plane-wave PAW DFT, with waves that fade out about a cutoff of 510 eV and end at 561, the one k-point (¼, ¼, ¼) and 0.01 eV of Gaussian smearing. The meta-GGA r²SCAN and the screened hybrid HSE06 each relaxed all the atoms, at a fixed lattice. The learned potential PET-MAD proposed the forms. Each defect is in its lowest held charge, and a group such as OH is whole unless a note says otherwise. A layer's band edges are calculated apart, in the same functional on a k-mesh, and lined up by the potential at its inner atoms. They are the bulk material's, and lack a thin layer's confinement, though a monolayer's are those of the lone sheet. A crystal's have r²SCAN's shift from spin–orbit coupling, which nothing else has, and a glass's lie in the tails of its bands. Against 10 measured activation energies of H₂'s reaction with dangling bonds and of the H's loss, with zero-point terms, HSE06 was 0.35 eV off on average (16% of their size). That missed our marks, but beat predicting no change between like cases. The others' mean misses were: HISS 0.36 eV (17%), r²SCAN 0.39 eV (18%). At the Si and Ge of a channel, its barriers counted from H₂ in the gas were on average 0.33 eV too low (21%), and its energies to free an H atom 0.48 eV too high (18%). Some of the measured barriers count from H₂ dissolved in the oxide, which could move that first error by 0.1 eV (6%) either way. Those are all in Si, SiGe, SiC or SiO₂, and no other material's, passivant's or step's energy was checked. r²SCAN's anharmonic X–H stretches were on average 2.6% from 12 measured ones, some of them on free surfaces. That failed our check, as it did no better between like cases than predicting no change. Against 10 measured levels of dangling bonds at Si and SiC under SiO₂, HSE06 was 0.58 eV off on average (28% of the gap). That failed our check, as it did no better between like cases than predicting no change. On Si its +1/0 levels were on average 0.31 eV too low (28%), and its 0/−1 levels 0.13 eV too high (12%). On SiC those of a C adatom over a second-layer C, which may not be the measured centre, were 2.01 eV too high (62%). Against 46 measured levels of main-group defects in bulk crystals, placed in the middle of such stacks' channels, HSE06 gave a value for 43, and was 0.13 eV off on average (7% of the gap). That missed our marks, but beat predicting no change between like cases. Against 24 measured levels of transition metals placed likewise, HSE06 was 0.18 eV off on average (13% of the gap). That passed our check. Against 9 measured levels in insulators, which are less surely assigned, HSE06 gave a value for 7, and was 0.54 eV off on average (8% of the insulator's calculated gap), mostly too low. That missed our marks, but beat predicting no change between like cases. Against 36 measured valence offsets at insulators, HSE06 was 0.73 eV off on average (36% of their size), mostly too low. That missed our marks, but beat predicting no change between like cases. HSE06's isotropic hyperfine couplings were a median of 22% from 9 measured ones. That missed our marks, but beat predicting no change between like cases."], "members": [{"member": "a dangling bond on Si, backed by two Si and one O, at H101, 0.6 Å into the Si from interface 1, the upper (001) face of Si under SiO₂", "note": "The stack was built round an H atom at this site, so a larger passivant may have less room than one that was there as the insulator grew.", "HSE06": -5.38, "HISS": -5.63, "r²SCAN": -5.42}, {"member": "a dangling bond on Si, backed by two Si and one O, at H116, 0.5 Å into the Si from interface 4, the lower (001) face of Si under SiO₂", "note": "The stack was built round an H atom at this site, so a larger passivant may have less room than one that was there as the insulator grew.", "HSE06": -5.45, "HISS": -5.7, "r²SCAN": -5.5}], "agreement": {"margin": 0.05, "all methods": {"on_each_member's_sign": {"agree": 2, "disagree": 0}, "on_each_pair's_order": {"agree": 1, "disagree": 0}}, "HISS against HSE06": {"on_each_member's_sign": {"agree": 2, "disagree": 0}, "on_each_pair's_order": {"agree": 1, "disagree": 0}, "mean_difference": -0.25, "mean_absolute_difference_as_percent_of_the_mean_size": 4.6, "mean_absolute_difference_in_changes_between_members_as_percent_of_their_mean_size": 0.0}, "r²SCAN against HSE06": {"on_each_member's_sign": {"agree": 2, "disagree": 0}, "on_each_pair's_order": {"agree": 1, "disagree": 0}, "mean_difference": -0.045, "mean_absolute_difference_as_percent_of_the_mean_size": 0.8, "mean_absolute_difference_in_changes_between_members_as_percent_of_their_mean_size": 14.3}}}]}